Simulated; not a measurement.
{"material": "amorphous Sr₀.₈Ca₀.₂O₁ on 4H-SiC", "family": "amorphous insulators on GaN and silicon carbide", "design": {"channel": "4H-SiC", "host": "Sr", "guest": "Ca", "share": 0.2, "nitrogen": 0}, "what": "one periodic stack of amorphous Sr₀.₈Ca₀.₂O₁ and 4H-SiC(0001), with two interfaces", "formula": "Ca10Sr40C120H24O62Si120", "method": "Quenched from the melt with the learned potential PET-MAD, and partly relaxed in r²SCAN with the channel's inner planes held. The barriers use this stack's line-up, HSE06 edges for the channel, and dielectric-dependent PBE0 edges for the vibrating glass. The channel is two mirrored halves, whose backs are capped with hydrogen and face each other across a gap.", "check_against_measurements": {"summary": "Barriers for holes were compared with 18 photoemission values from three groups, mostly of simple oxides on GaN. A change of insulator within one group's values was 0.63 eV off, against 1.03 eV for predicting no change, but among the metal oxides alone it was hardly better than predicting no change. Barriers for electrons failed the same check (1.6 eV off, no better than no change), and oxynitrides, the interface's own dipole and the other properties are unchecked.", "properties": {"barrier for holes": {"bar": "missed, with an error in a change of 0.63 eV, where 0.5 was allowed and predicting no change gives 1.03", "least_change_taken_as_resolved": "0.65 eV"}}, "failed": {"barrier for electrons": "an error in a change of 1.63 eV, against a bar of 0.50 and 1.60 for predicting no change"}}, "known_limit": "Against 12 measured cases on GaN and SiC, ten of this method's conduction edges were within about 0.8 eV, as often high as low. MgO's was about 3 eV too low, and that of an oxide of Al and Ti 1.5 eV too high. So a change in the barrier for electrons between insulators was no better than predicting none.", "caveats": ["By our own rule, a cell is partly crystallised if its cations' strongest Bragg peak is over half a perfect crystal's. Glassy ones have 0.15 to 0.4 of it, and some lie between.", "The hybrid's gaps of these glasses can miss those of real films by about 2 eV either way. Silica's is 9.9 eV against a measured 8.9 (Afanas'ev and Stesmans, 2000), and MgO's barriers on GaN are 2.3 eV for holes and 0.1 for electrons, against a measured 1.2 and 2.8 (Supardan and colleagues, 2019)."], "quench_ps": 13.8, "partly_crystallised": false, "strongest_bragg_peak_of_the_cations": 0.34, "barriers_ev": {"electrons": 0.309, "holes": 0.806}, "r2scan_gap_at_one_k_point_ev": 1.308, "largest_force_left_ev_angstrom": 0.064, "structure_from_learned_potential": {"lattice_angstrom": [[9.228, 5.328, 0.0], [-9.228, 5.328, 0.0], [0.0, 0.0, 51.883]], "sites_fractional": [["Si", 0.0016, 0.5066, 0.5307], ["Si", 0.1686, 0.8435, 0.5294], ["Si", 0.0009, 0.0026, 0.5285], ["Si", 0.1711, 0.3352, 0.5314], ["Si", 0.3365, 0.6697, 0.531], ["Si", 0.3381, 0.1693, 0.5212], ["Si", 0.5035, 0.5018, 0.5293], ["Si", 0.6678, 0.8331, 0.5283], ["Si", 0.5031, 0.9992, 0.5297], ["Si", 0.6713, 0.334, 0.5296], ["Si", 0.838, 0.672, 0.5289], ["Si", 0.8353, 0.1674, 0.5209], ["C", 0.1692, 0.6721, 0.5179], ["C", 0.3388, 0.0024, 0.5157], ["C", 0.1696, 0.1698, 0.5165], ["C", 0.3341, 0.501, 0.5176], ["C", 0.5008, 0.8337, 0.5166], ["C", 0.5056, 0.336, 0.5159], ["C", 0.6687, 0.6673, 0.5161], ["C", 0.8354, 0.0009, 0.5152], ["C", 0.6677, 0.167, 0.5161], ["C", 0.835, 0.5016, 0.5168], ["C", 0.0022, 0.8384, 0.5158], ["C", 0.004, 0.3368, 0.5177], ["Si", 0.1668, 0.6677, 0.4809], ["Si", 0.3339, 0.999, 0.4791], ["Si", 0.1669, 0.1674, 0.4793], ["Si", 0.3335, 0.5008, 0.4807], ["Si", 0.4992, 0.8324, 0.4803], ["Si", 0.5019, 0.335, 0.4792], ["Si", 0.6665, 0.6665, 0.48], ["Si", 0.8331, 0.9988, 0.4788], ["Si", 0.6661, 0.1665, 0.4792], ["Si", 0.834, 0.5008, 0.4804], ["Si", 0.0001, 0.8335, 0.4798], ["Si", 0.0019, 0.3354, 0.4798], ["C", 0.1667, 0.5, 0.4676], ["C", 0.3333, 0.8333, 0.4676], ["C", 0.1667, 1.0, 0.4676], ["C", 0.3333, 0.3333, 0.4676], ["C", 0.5, 0.6667, 0.4676], ["C", 0.5, 0.1667, 0.4676], ["C", 0.6667, 0.5, 0.4676], ["C", 0.8333, 0.8333, 0.4676], ["C", 0.6667, 1.0, 0.4676], ["C", 0.8333, 0.3333, 0.4676], ["C", 0.0, 0.6667, 0.4676], ["C", 0.0, 0.1667, 0.4676], ["Si", 0.1667, 0.5, 0.4311], ["Si", 0.3333, 0.8333, 0.4311], ["Si", 0.1667, 1.0, 0.4311], ["Si", 0.3333, 0.3333, 0.4311], ["Si", 0.5, 0.6667, 0.4311], ["Si", 0.5, 0.1667, 0.4311], ["Si", 0.6667, 0.5, 0.4311], ["Si", 0.8333, 0.8333, 0.4311], ["Si", 0.6667, 1.0, 0.4311], ["Si", 0.8333, 0.3333, 0.4311], ["Si", 0.0, 0.6667, 0.4311], ["Si", 0.0, 0.1667, 0.4311], ["C", 0.1667, 0.6667, 0.419], ["C", 0.3333, 0.0, 0.419], ["C", 0.1667, 0.1667, 0.419], ["C", 0.3333, 0.5, 0.419], ["C", 0.5, 0.8333, 0.419], ["C", 0.5, 0.3333, 0.419], ["C", 0.6667, 0.6667, 0.419], ["C", 0.8333, 0.0, 0.419], ["C", 0.6667, 0.1667, 0.419], ["C", 0.8333, 0.5, 0.419], ["C", 0.0, 0.8333, 0.419], ["C", 0.0, 0.3333, 0.419], ["Si", 0.1667, 0.6667, 0.3826], ["Si", 0.3333, 0.0, 0.3826], ["Si", 0.1667, 0.1667, 0.3826], ["Si", 0.3333, 0.5, 0.3826], ["Si", 0.5, 0.8333, 0.3826], ["Si", 0.5, 0.3333, 0.3826], ["Si", 0.6667, 0.6667, 0.3826], ["Si", 0.8333, 0.0, 0.3826], ["Si", 0.6667, 0.1667, 0.3826], ["Si", 0.8333, 0.5, 0.3826], ["Si", 0.0, 0.8333, 0.3826], ["Si", 0.0, 0.3333, 0.3826], ["C", 1.0, 0.5, 0.3706], ["C", 0.1667, 0.8333, 0.3706], ["C", 0.0, 0.0, 0.3706], ["C", 0.1667, 0.3333, 0.3706], ["C", 0.3333, 0.6667, 0.3706], ["C", 0.3333, 0.1667, 0.3706], ["C", 0.5, 0.5, 0.3706], ["C", 0.6667, 0.8333, 0.3706], ["C", 0.5, 1.0, 0.3706], ["C", 0.6667, 0.3333, 0.3706], ["C", 0.8333, 0.6667, 0.3706], ["C", 0.8333, 0.1667, 0.3706], ["Si", 1.0, 0.5, 0.3341], ["Si", 0.1667, 0.8333, 0.3341], ["Si", 0.0, 0.0, 0.3341], ["Si", 0.1667, 0.3333, 0.3341], ["Si", 0.3333, 0.6667, 0.3341], ["Si", 0.3333, 0.1667, 0.3341], ["Si", 0.5, 0.5, 0.3341], ["Si", 0.6667, 0.8333, 0.3341], ["Si", 0.5, 1.0, 0.3341], ["Si", 0.6667, 0.3333, 0.3341], ["Si", 0.8333, 0.6667, 0.3341], ["Si", 0.8333, 0.1667, 0.3341], ["C", 0.1667, 0.6667, 0.3219], ["C", 0.3333, 0.0, 0.3219], ["C", 0.1667, 0.1667, 0.3219], ["C", 0.3333, 0.5, 0.3219], ["C", 0.5, 0.8333, 0.3219], ["C", 0.5, 0.3333, 0.3219], ["C", 0.6667, 0.6667, 0.3219], ["C", 0.8333, 0.0, 0.3219], ["C", 0.6667, 0.1667, 0.3219], ["C", 0.8333, 0.5, 0.3219], ["C", 0.0, 0.8333, 0.3219], ["C", 0.0, 0.3333, 0.3219], ["H", 0.1667, 0.6667, 0.3013], ["H", 0.3333, 0.0, 0.3013], ["H", 0.1667, 0.1667, 0.3013], ["H", 0.3333, 0.5, 0.3013], ["H", 0.5, 0.8333, 0.3013], ["H", 0.5, 0.3333, 0.3013], ["H", 0.6667, 0.6667, 0.3013], ["H", 0.8333, 0.0, 0.3013], ["H", 0.6667, 0.1667, 0.3013], ["H", 0.8333, 0.5, 0.3013], ["H", 0.0, 0.8333, 0.3013], ["H", 0.0, 0.3333, 0.3013], ["Si", 0.9925, 0.4942, 0.999], ["Si", 0.1728, 0.8414, 0.9986], ["Si", 0.0016, 0.0009, 0.0107], ["Si", 0.1561, 0.3221, 0.9981], ["Si", 0.325, 0.66, 0.997], ["Si", 0.3361, 0.1701, 0.9999], ["Si", 0.4983, 0.5023, 0.9982], ["Si", 0.6733, 0.8339, 0.9981], ["Si", 0.5002, 0.9945, 0.9981], ["Si", 0.6635, 0.3358, 0.998], ["Si", 0.8384, 0.6701, 0.9983], ["Si", 0.833, 0.1694, 0.0073], ["C", 0.1623, 0.6666, 0.0105], ["C", 0.3384, 0.0029, 0.0118], ["C", 0.1685, 0.1673, 0.0134], ["C", 0.3255, 0.4938, 0.0103], ["C", 0.5, 0.828, 0.0103], ["C", 0.5002, 0.3362, 0.0118], ["C", 0.6695, 0.6679, 0.0111], ["C", 0.8332, 0.0018, 0.0131], ["C", 0.6644, 0.1664, 0.0112], ["C", 0.8306, 0.4997, 0.0115], ["C", 0.0027, 0.8343, 0.0127], ["C", 0.0, 0.3336, 0.013], ["Si", 0.1664, 0.6671, 0.0475], ["Si", 0.3347, 0.0, 0.0481], ["Si", 0.1689, 0.1684, 0.0497], ["Si", 0.332, 0.4993, 0.0473], ["Si", 0.4988, 0.8309, 0.0473], ["Si", 0.5008, 0.3346, 0.048], ["Si", 0.6661, 0.6658, 0.0477], ["Si", 0.832, 0.9995, 0.0503], ["Si", 0.6654, 0.167, 0.0488], ["Si", 0.8321, 0.5001, 0.0479], ["Si", 0.0007, 0.8319, 0.0495], ["Si", 0.0012, 0.3349, 0.0494], ["C", 0.1667, 0.5, 0.0606], ["C", 0.3333, 0.8333, 0.0606], ["C", 0.1667, 1.0, 0.0606], ["C", 0.3333, 0.3333, 0.0606], ["C", 0.5, 0.6667, 0.0606], ["C", 0.5, 0.1667, 0.0606], ["C", 0.6667, 0.5, 0.0606], ["C", 0.8333, 0.8333, 0.0606], ["C", 0.6667, 1.0, 0.0606], ["C", 0.8333, 0.3333, 0.0606], ["C", 0.0, 0.6667, 0.0606], ["C", 0.0, 0.1667, 0.0606], ["Si", 0.1667, 0.5, 0.0971], ["Si", 0.3333, 0.8333, 0.0971], ["Si", 0.1667, 1.0, 0.0971], ["Si", 0.3333, 0.3333, 0.0971], ["Si", 0.5, 0.6667, 0.0971], ["Si", 0.5, 0.1667, 0.0971], ["Si", 0.6667, 0.5, 0.0971], ["Si", 0.8333, 0.8333, 0.0971], ["Si", 0.6667, 1.0, 0.0971], ["Si", 0.8333, 0.3333, 0.0971], ["Si", 0.0, 0.6667, 0.0971], ["Si", 0.0, 0.1667, 0.0971], ["C", 0.1667, 0.6667, 0.1092], ["C", 0.3333, 0.0, 0.1092], ["C", 0.1667, 0.1667, 0.1092], ["C", 0.3333, 0.5, 0.1092], ["C", 0.5, 0.8333, 0.1092], ["C", 0.5, 0.3333, 0.1092], ["C", 0.6667, 0.6667, 0.1092], ["C", 0.8333, 0.0, 0.1092], ["C", 0.6667, 0.1667, 0.1092], ["C", 0.8333, 0.5, 0.1092], ["C", 0.0, 0.8333, 0.1092], ["C", 0.0, 0.3333, 0.1092], ["Si", 0.1667, 0.6667, 0.1456], ["Si", 0.3333, 0.0, 0.1456], ["Si", 0.1667, 0.1667, 0.1456], ["Si", 0.3333, 0.5, 0.1456], ["Si", 0.5, 0.8333, 0.1456], ["Si", 0.5, 0.3333, 0.1456], ["Si", 0.6667, 0.6667, 0.1456], ["Si", 0.8333, 0.0, 0.1456], ["Si", 0.6667, 0.1667, 0.1456], ["Si", 0.8333, 0.5, 0.1456], ["Si", 0.0, 0.8333, 0.1456], ["Si", 0.0, 0.3333, 0.1456], ["C", 1.0, 0.5, 0.1576], ["C", 0.1667, 0.8333, 0.1576], ["C", 0.0, 0.0, 0.1576], ["C", 0.1667, 0.3333, 0.1576], ["C", 0.3333, 0.6667, 0.1576], ["C", 0.3333, 0.1667, 0.1576], ["C", 0.5, 0.5, 0.1576], ["C", 0.6667, 0.8333, 0.1576], ["C", 0.5, 1.0, 0.1576], ["C", 0.6667, 0.3333, 0.1576], ["C", 0.8333, 0.6667, 0.1576], ["C", 0.8333, 0.1667, 0.1576], ["Si", 1.0, 0.5, 0.1941], ["Si", 0.1667, 0.8333, 0.1941], ["Si", 0.0, 0.0, 0.1941], ["Si", 0.1667, 0.3333, 0.1941], ["Si", 0.3333, 0.6667, 0.1941], ["Si", 0.3333, 0.1667, 0.1941], ["Si", 0.5, 0.5, 0.1941], ["Si", 0.6667, 0.8333, 0.1941], ["Si", 0.5, 1.0, 0.1941], ["Si", 0.6667, 0.3333, 0.1941], ["Si", 0.8333, 0.6667, 0.1941], ["Si", 0.8333, 0.1667, 0.1941], ["C", 0.1667, 0.6667, 0.2063], ["C", 0.3333, 0.0, 0.2063], ["C", 0.1667, 0.1667, 0.2063], ["C", 0.3333, 0.5, 0.2063], ["C", 0.5, 0.8333, 0.2063], ["C", 0.5, 0.3333, 0.2063], ["C", 0.6667, 0.6667, 0.2063], ["C", 0.8333, 0.0, 0.2063], ["C", 0.6667, 0.1667, 0.2063], ["C", 0.8333, 0.5, 0.2063], ["C", 0.0, 0.8333, 0.2063], ["C", 0.0, 0.3333, 0.2063], ["H", 0.1667, 0.6667, 0.2269], ["H", 0.3333, 0.0, 0.2269], ["H", 0.1667, 0.1667, 0.2269], ["H", 0.3333, 0.5, 0.2269], ["H", 0.5, 0.8333, 0.2269], ["H", 0.5, 0.3333, 0.2269], ["H", 0.6667, 0.6667, 0.2269], ["H", 0.8333, 0.0, 0.2269], ["H", 0.6667, 0.1667, 0.2269], ["H", 0.8333, 0.5, 0.2269], ["H", 0.0, 0.8333, 0.2269], ["H", 0.0, 0.3333, 0.2269], ["Sr", 0.0641, 0.9488, 0.7187], ["O", 0.8511, 0.6849, 0.5597], ["Sr", 0.943, 0.9863, 0.7917], ["O", 0.1803, 0.8804, 0.5597], ["O", 0.863, 0.2963, 0.8585], ["Ca", 0.2164, 0.3204, 0.6496], ["Sr", 0.5724, 0.8832, 0.8125], ["O", 0.8724, 0.6942, 0.968], ["O", 0.502, 0.003, 0.8463], ["O", 0.3844, 0.1226, 0.7881], ["O", 0.2221, 0.0946, 0.9182], ["O", 0.4128, 0.4681, 0.6696], ["Sr", 0.9854, 0.1827, 0.8423], ["O", 0.2572, 0.1569, 0.8522], ["O", 0.6864, 0.8016, 0.7778], ["Sr", 0.0624, 0.0056, 0.9527], ["Sr", 0.6019, 0.6512, 0.6966], ["O", 0.6175, 0.898, 0.6698], ["O", 0.7406, 0.1728, 0.7305], ["Sr", 0.3548, 0.4871, 0.5921], ["O", 0.8849, 0.5151, 0.9164], ["O", 0.356, 0.272, 0.6186], ["Sr", 0.5179, 0.8045, 0.9414], ["Sr", 0.3817, 0.7333, 0.6507], ["O", 0.3492, 0.1009, 0.7289], ["Sr", 0.1988, 0.0848, 0.586], ["O", 0.9254, 0.3724, 0.6797], ["Sr", 0.2623, 0.2571, 0.7638], ["O", 0.0833, 0.7596, 0.7455], ["O", 0.751, 0.3787, 0.6221], ["O", 0.1632, 0.4958, 0.6218], ["Ca", 0.4218, 0.0977, 0.9409], ["Sr", 0.9489, 0.3142, 0.5916], ["Sr", 0.5604, 0.1573, 0.5974], ["O", 0.1434, 0.7665, 0.8662], ["Sr", 0.3685, 0.3733, 0.8244], ["O", 0.5005, 0.4623, 0.7817], ["Sr", 0.0948, 0.6563, 0.9418], ["O", 0.6037, 0.1762, 0.9124], ["O", 0.1742, 0.4465, 0.742], ["Ca", 0.8001, 0.3077, 0.9375], ["O", 0.5056, 0.0047, 0.5604], ["Ca", 0.7261, 0.9482, 0.7428], ["O", 0.855, 0.9523, 0.8702], ["O", 0.7707, 0.5956, 0.6685], ["Ca", 0.3243, 0.9304, 0.7605], ["O", 0.209, 0.7712, 0.674], ["O", 0.7167, 0.8639, 0.9681], ["Ca", 0.3914, 0.2742, 0.6992], ["Ca", 0.5735, 0.4169, 0.6458], ["Ca", 0.3537, 0.7687, 0.8628], ["O", 0.6667, 0.319, 0.5604], ["Sr", 0.188, 0.6555, 0.7174], ["O", 0.801, 0.817, 0.7211], ["Sr", 0.0019, 0.2508, 0.7108], ["O", 0.9593, 0.785, 0.806], ["O", 0.9991, 0.0193, 0.5591], ["O", 0.1504, 0.1504, 0.6825], ["O", 0.9727, 0.459, 0.9687], ["O", 0.3187, 0.1765, 0.9693], ["Ca", 0.7438, 0.4035, 0.6974], ["O", 0.4999, 0.8022, 0.8958], ["Sr", 0.4824, 0.2684, 0.8813], ["Sr", 0.0903, 0.9636, 0.8793], ["Sr", 0.5582, 0.8642, 0.5926], ["O", 0.5089, 0.995, 0.9672], ["Sr", 0.4015, 0.6326, 0.769], ["O", 0.4908, 0.6532, 0.8371], ["Sr", 0.5154, 0.0184, 0.7047], ["O", 0.8127, 0.4259, 0.7855], ["O", 0.5066, 0.4852, 0.5598], ["O", 0.5464, 0.2277, 0.6745], ["Sr", 0.728, 0.1607, 0.652], ["O", 0.7523, 0.0931, 0.6091], ["O", 0.8046, 0.1086, 0.8063], ["O", 0.0016, 0.5053, 0.5617], ["O", 0.3723, 0.9064, 0.6186], ["O", 0.1148, 0.2713, 0.9685], ["Sr", 0.9478, 0.2886, 0.7732], ["Sr", 0.6801, 0.0549, 0.8809], ["Sr", 0.6992, 0.6176, 0.8135], ["O", 0.3186, 0.7842, 0.7942], ["Sr", 0.5844, 0.2912, 0.7606], ["O", 0.3084, 0.6534, 0.9659], ["Sr", 0.6913, 0.5358, 0.9384], ["O", 0.1764, 0.8667, 0.9677], ["O", 0.3429, 0.6725, 0.5625], ["Sr", 0.6984, 0.5109, 0.5883], ["Sr", 0.7702, 0.6509, 0.7535], ["O", 0.441, 0.8196, 0.735], ["O", 0.6536, 0.448, 0.8485], ["Sr", 0.0498, 0.6483, 0.7889], ["O", 0.6037, 0.453, 0.7231], ["Ca", 0.8507, 0.8516, 0.5858], ["Sr", 0.8038, 0.8239, 0.6477], ["Sr", 0.9763, 0.5578, 0.6501], ["Sr", 0.6188, 0.6825, 0.8763], ["O", 0.1384, 0.2715, 0.8016], ["Sr", 0.2417, 0.9842, 0.6487], ["O", 0.5081, 0.4721, 0.9061], ["Sr", 0.277, 0.9718, 0.8253], ["O", 0.6854, 0.845, 0.5586], ["O", 0.6537, 0.3272, 0.9669], ["O", 0.1648, 0.3231, 0.5625], ["O", 0.9965, 0.0955, 0.7486], ["Sr", 0.9048, 0.5278, 0.8709], ["O", 0.0282, 0.9108, 0.6192], ["Sr", 0.1774, 0.7142, 0.5889], ["Sr", 0.6933, 0.2559, 0.8243], ["Sr", 0.3115, 0.3579, 0.9366], ["O", 0.6411, 0.6906, 0.6129], ["O", 0.4991, 0.5106, 0.9672]]}, "structure_after_r2scan": {"lattice_angstrom": [[9.228, 5.328, 0.0], [-9.228, 5.328, 0.0], [0.0, 0.0, 51.883]], "sites_fractional": [["Si", 0.9984, 0.5024, 0.5306], ["Si", 0.1662, 0.8401, 0.5292], ["Si", 0.9988, 0.0004, 0.5284], ["Si", 0.1696, 0.3335, 0.531], ["Si", 0.3344, 0.6673, 0.5309], ["Si", 0.3365, 0.1677, 0.5205], ["Si", 0.5019, 0.5001, 0.5291], ["Si", 0.6657, 0.8324, 0.5279], ["Si", 0.5011, 0.9976, 0.5294], ["Si", 0.6689, 0.3321, 0.5297], ["Si", 0.8357, 0.6697, 0.5291], ["Si", 0.8336, 0.1656, 0.5211], ["C", 0.1669, 0.6692, 0.5179], ["C", 0.3364, 0.0006, 0.5156], ["C", 0.1679, 0.1679, 0.5164], ["C", 0.333, 0.4997, 0.5174], ["C", 0.4986, 0.8321, 0.5164], ["C", 0.5038, 0.3343, 0.5158], ["C", 0.6674, 0.6663, 0.5161], ["C", 0.834, 0.9997, 0.515], ["C", 0.6664, 0.1658, 0.516], ["C", 0.833, 0.5, 0.5169], ["C", 0.0001, 0.8359, 0.5159], ["C", 0.0026, 0.3348, 0.5174], ["Si", 0.1662, 0.6672, 0.481], ["Si", 0.3336, 0.9988, 0.4791], ["Si", 0.1666, 0.167, 0.4793], ["Si", 0.3334, 0.5006, 0.4808], ["Si", 0.499, 0.8321, 0.4803], ["Si", 0.5017, 0.3347, 0.4792], ["Si", 0.6662, 0.6663, 0.4802], ["Si", 0.8329, 0.9987, 0.4788], ["Si", 0.6662, 0.1663, 0.4793], ["Si", 0.8336, 0.5005, 0.4806], ["Si", 0.9996, 0.833, 0.48], ["Si", 0.0013, 0.3349, 0.4798], ["C", 0.1667, 0.5, 0.4676], ["C", 0.3333, 0.8333, 0.4676], ["C", 0.1667, 1.0, 0.4676], ["C", 0.3333, 0.3333, 0.4676], ["C", 0.5, 0.6667, 0.4676], ["C", 0.5, 0.1667, 0.4676], ["C", 0.6667, 0.5, 0.4676], ["C", 0.8333, 0.8333, 0.4676], ["C", 0.6667, 1.0, 0.4676], ["C", 0.8333, 0.3333, 0.4676], ["C", 0.0, 0.6667, 0.4676], ["C", 0.0, 0.1667, 0.4676], ["Si", 0.1667, 0.5, 0.4311], ["Si", 0.3333, 0.8333, 0.4311], ["Si", 0.1667, 1.0, 0.4311], ["Si", 0.3333, 0.3333, 0.4311], ["Si", 0.5, 0.6667, 0.4311], ["Si", 0.5, 0.1667, 0.4311], ["Si", 0.6667, 0.5, 0.4311], ["Si", 0.8333, 0.8333, 0.4311], ["Si", 0.6667, 1.0, 0.4311], ["Si", 0.8333, 0.3333, 0.4311], ["Si", 0.0, 0.6667, 0.4311], ["Si", 0.0, 0.1667, 0.4311], ["C", 0.1667, 0.6667, 0.419], ["C", 0.3333, 0.0, 0.419], ["C", 0.1667, 0.1667, 0.419], ["C", 0.3333, 0.5, 0.419], ["C", 0.5, 0.8333, 0.419], ["C", 0.5, 0.3333, 0.419], ["C", 0.6667, 0.6667, 0.419], ["C", 0.8333, 0.0, 0.419], ["C", 0.6667, 0.1667, 0.419], ["C", 0.8333, 0.5, 0.419], ["C", 0.0, 0.8333, 0.419], ["C", 0.0, 0.3333, 0.419], ["Si", 0.1667, 0.6667, 0.3826], ["Si", 0.3333, 0.0, 0.3826], ["Si", 0.1667, 0.1667, 0.3826], ["Si", 0.3333, 0.5, 0.3826], ["Si", 0.5, 0.8333, 0.3826], ["Si", 0.5, 0.3333, 0.3826], ["Si", 0.6667, 0.6667, 0.3826], ["Si", 0.8333, 0.0, 0.3826], ["Si", 0.6667, 0.1667, 0.3826], ["Si", 0.8333, 0.5, 0.3826], ["Si", 0.0, 0.8333, 0.3826], ["Si", 0.0, 0.3333, 0.3826], ["C", 1.0, 0.5, 0.3706], ["C", 0.1667, 0.8333, 0.3706], ["C", 0.0, 0.0, 0.3706], ["C", 0.1667, 0.3333, 0.3706], ["C", 0.3333, 0.6667, 0.3706], ["C", 0.3333, 0.1667, 0.3706], ["C", 0.5, 0.5, 0.3706], ["C", 0.6667, 0.8333, 0.3706], ["C", 0.5, 1.0, 0.3706], ["C", 0.6667, 0.3333, 0.3706], ["C", 0.8333, 0.6667, 0.3706], ["C", 0.8333, 0.1667, 0.3706], ["Si", 1.0, 0.5, 0.3341], ["Si", 0.1667, 0.8333, 0.3341], ["Si", 0.0, 0.0, 0.3341], ["Si", 0.1667, 0.3333, 0.3341], ["Si", 0.3333, 0.6667, 0.3341], ["Si", 0.3333, 0.1667, 0.3341], ["Si", 0.5, 0.5, 0.3341], ["Si", 0.6667, 0.8333, 0.3341], ["Si", 0.5, 1.0, 0.3341], ["Si", 0.6667, 0.3333, 0.3341], ["Si", 0.8333, 0.6667, 0.3341], ["Si", 0.8333, 0.1667, 0.3341], ["C", 0.1667, 0.6667, 0.3219], ["C", 0.3333, 0.0, 0.3219], ["C", 0.1667, 0.1667, 0.3219], ["C", 0.3333, 0.5, 0.3219], ["C", 0.5, 0.8333, 0.3219], ["C", 0.5, 0.3333, 0.3219], ["C", 0.6667, 0.6667, 0.3219], ["C", 0.8333, 0.0, 0.3219], ["C", 0.6667, 0.1667, 0.3219], ["C", 0.8333, 0.5, 0.3219], ["C", 0.0, 0.8333, 0.3219], ["C", 0.0, 0.3333, 0.3219], ["H", 0.1667, 0.6667, 0.3013], ["H", 0.3333, 0.0, 0.3013], ["H", 0.1667, 0.1667, 0.3013], ["H", 0.3333, 0.5, 0.3013], ["H", 0.5, 0.8333, 0.3013], ["H", 0.5, 0.3333, 0.3013], ["H", 0.6667, 0.6667, 0.3013], ["H", 0.8333, 0.0, 0.3013], ["H", 0.6667, 0.1667, 0.3013], ["H", 0.8333, 0.5, 0.3013], ["H", 0.0, 0.8333, 0.3013], ["H", 0.0, 0.3333, 0.3013], ["Si", 0.991, 0.4926, 0.9988], ["Si", 0.1722, 0.8401, 0.9985], ["Si", 0.0004, 0.0002, 0.0102], ["Si", 0.1543, 0.3211, 0.9985], ["Si", 0.3236, 0.6586, 0.9971], ["Si", 0.3353, 0.1696, 0.9999], ["Si", 0.4977, 0.5022, 0.9984], ["Si", 0.6724, 0.8336, 0.9982], ["Si", 0.4999, 0.9944, 0.998], ["Si", 0.6627, 0.3357, 0.9982], ["Si", 0.8368, 0.669, 0.9983], ["Si", 0.8333, 0.1694, 0.0071], ["C", 0.1613, 0.6656, 0.0104], ["C", 0.3377, 0.0024, 0.0116], ["C", 0.1674, 0.1661, 0.0135], ["C", 0.3252, 0.4935, 0.0105], ["C", 0.4989, 0.8276, 0.0102], ["C", 0.4993, 0.3358, 0.0118], ["C", 0.6688, 0.6676, 0.0112], ["C", 0.8323, 0.0011, 0.0134], ["C", 0.6643, 0.166, 0.0111], ["C", 0.8301, 0.4994, 0.0115], ["C", 0.0019, 0.8339, 0.0125], ["C", 0.9994, 0.3336, 0.0132], ["Si", 0.166, 0.6668, 0.0473], ["Si", 0.3347, 0.9998, 0.0478], ["Si", 0.1687, 0.1679, 0.0497], ["Si", 0.3316, 0.4989, 0.0473], ["Si", 0.4985, 0.8305, 0.0472], ["Si", 0.5006, 0.3345, 0.0479], ["Si", 0.6659, 0.6656, 0.0476], ["Si", 0.8317, 0.9994, 0.0504], ["Si", 0.6656, 0.1671, 0.0486], ["Si", 0.8318, 0.5001, 0.0477], ["Si", 0.0008, 0.832, 0.0493], ["Si", 0.0009, 0.3348, 0.0493], ["C", 0.1667, 0.5, 0.0606], ["C", 0.3333, 0.8333, 0.0606], ["C", 0.1667, 1.0, 0.0606], ["C", 0.3333, 0.3333, 0.0606], ["C", 0.5, 0.6667, 0.0606], ["C", 0.5, 0.1667, 0.0606], ["C", 0.6667, 0.5, 0.0606], ["C", 0.8333, 0.8333, 0.0606], ["C", 0.6667, 1.0, 0.0606], ["C", 0.8333, 0.3333, 0.0606], ["C", 0.0, 0.6667, 0.0606], ["C", 0.0, 0.1667, 0.0606], ["Si", 0.1667, 0.5, 0.0971], ["Si", 0.3333, 0.8333, 0.0971], ["Si", 0.1667, 1.0, 0.0971], ["Si", 0.3333, 0.3333, 0.0971], ["Si", 0.5, 0.6667, 0.0971], ["Si", 0.5, 0.1667, 0.0971], ["Si", 0.6667, 0.5, 0.0971], ["Si", 0.8333, 0.8333, 0.0971], ["Si", 0.6667, 1.0, 0.0971], ["Si", 0.8333, 0.3333, 0.0971], ["Si", 0.0, 0.6667, 0.0971], ["Si", 0.0, 0.1667, 0.0971], ["C", 0.1667, 0.6667, 0.1092], ["C", 0.3333, 0.0, 0.1092], ["C", 0.1667, 0.1667, 0.1092], ["C", 0.3333, 0.5, 0.1092], ["C", 0.5, 0.8333, 0.1092], ["C", 0.5, 0.3333, 0.1092], ["C", 0.6667, 0.6667, 0.1092], ["C", 0.8333, 0.0, 0.1092], ["C", 0.6667, 0.1667, 0.1092], ["C", 0.8333, 0.5, 0.1092], ["C", 0.0, 0.8333, 0.1092], ["C", 0.0, 0.3333, 0.1092], ["Si", 0.1667, 0.6667, 0.1456], ["Si", 0.3333, 0.0, 0.1456], ["Si", 0.1667, 0.1667, 0.1456], ["Si", 0.3333, 0.5, 0.1456], ["Si", 0.5, 0.8333, 0.1456], ["Si", 0.5, 0.3333, 0.1456], ["Si", 0.6667, 0.6667, 0.1456], ["Si", 0.8333, 0.0, 0.1456], ["Si", 0.6667, 0.1667, 0.1456], ["Si", 0.8333, 0.5, 0.1456], ["Si", 0.0, 0.8333, 0.1456], ["Si", 0.0, 0.3333, 0.1456], ["C", 1.0, 0.5, 0.1576], ["C", 0.1667, 0.8333, 0.1576], ["C", 0.0, 0.0, 0.1576], ["C", 0.1667, 0.3333, 0.1576], ["C", 0.3333, 0.6667, 0.1576], ["C", 0.3333, 0.1667, 0.1576], ["C", 0.5, 0.5, 0.1576], ["C", 0.6667, 0.8333, 0.1576], ["C", 0.5, 1.0, 0.1576], ["C", 0.6667, 0.3333, 0.1576], ["C", 0.8333, 0.6667, 0.1576], ["C", 0.8333, 0.1667, 0.1576], ["Si", 1.0, 0.5, 0.1941], ["Si", 0.1667, 0.8333, 0.1941], ["Si", 0.0, 0.0, 0.1941], ["Si", 0.1667, 0.3333, 0.1941], ["Si", 0.3333, 0.6667, 0.1941], ["Si", 0.3333, 0.1667, 0.1941], ["Si", 0.5, 0.5, 0.1941], ["Si", 0.6667, 0.8333, 0.1941], ["Si", 0.5, 1.0, 0.1941], ["Si", 0.6667, 0.3333, 0.1941], ["Si", 0.8333, 0.6667, 0.1941], ["Si", 0.8333, 0.1667, 0.1941], ["C", 0.1667, 0.6667, 0.2063], ["C", 0.3333, 0.0, 0.2063], ["C", 0.1667, 0.1667, 0.2063], ["C", 0.3333, 0.5, 0.2063], ["C", 0.5, 0.8333, 0.2063], ["C", 0.5, 0.3333, 0.2063], ["C", 0.6667, 0.6667, 0.2063], ["C", 0.8333, 0.0, 0.2063], ["C", 0.6667, 0.1667, 0.2063], ["C", 0.8333, 0.5, 0.2063], ["C", 0.0, 0.8333, 0.2063], ["C", 0.0, 0.3333, 0.2063], ["H", 0.1667, 0.6667, 0.2269], ["H", 0.3333, 0.0, 0.2269], ["H", 0.1667, 0.1667, 0.2269], ["H", 0.3333, 0.5, 0.2269], ["H", 0.5, 0.8333, 0.2269], ["H", 0.5, 0.3333, 0.2269], ["H", 0.6667, 0.6667, 0.2269], ["H", 0.8333, 0.0, 0.2269], ["H", 0.6667, 0.1667, 0.2269], ["H", 0.8333, 0.5, 0.2269], ["H", 0.0, 0.8333, 0.2269], ["H", 0.0, 0.3333, 0.2269], ["Sr", 0.0342, 0.9202, 0.7169], ["O", 0.8467, 0.6804, 0.5601], ["Sr", 0.8911, 0.9526, 0.7905], ["O", 0.1777, 0.8731, 0.5596], ["O", 0.8315, 0.2765, 0.8584], ["Ca", 0.2013, 0.2985, 0.6483], ["Sr", 0.5262, 0.8564, 0.8109], ["O", 0.8702, 0.6927, 0.9679], ["O", 0.4676, 0.9835, 0.8458], ["O", 0.3248, 0.0856, 0.7868], ["O", 0.2094, 0.0856, 0.9183], ["O", 0.3915, 0.4322, 0.6702], ["Sr", 0.941, 0.1506, 0.8419], ["O", 0.2236, 0.1399, 0.8526], ["O", 0.6409, 0.7727, 0.7761], ["Sr", 0.057, 0.0011, 0.9536], ["Sr", 0.5892, 0.6149, 0.695], ["O", 0.593, 0.877, 0.6685], ["O", 0.7068, 0.1386, 0.7266], ["Sr", 0.3533, 0.48, 0.5921], ["O", 0.8768, 0.509, 0.9165], ["O", 0.3497, 0.2578, 0.618], ["Sr", 0.5131, 0.7975, 0.9417], ["Sr", 0.3561, 0.7104, 0.6498], ["O", 0.3102, 0.069, 0.7281], ["Sr", 0.1906, 0.0688, 0.5865], ["O", 0.9054, 0.3589, 0.682], ["Sr", 0.2094, 0.2208, 0.7645], ["O", 0.0384, 0.7226, 0.7451], ["O", 0.7341, 0.3617, 0.623], ["O", 0.1583, 0.4771, 0.6213], ["Ca", 0.4063, 0.0835, 0.9409], ["Sr", 0.9499, 0.3019, 0.5914], ["Sr", 0.5547, 0.1501, 0.5972], ["O", 0.1107, 0.752, 0.8646], ["Sr", 0.3164, 0.3529, 0.8248], ["O", 0.4452, 0.4261, 0.7828], ["Sr", 0.0895, 0.6514, 0.9414], ["O", 0.5868, 0.1742, 0.9123], ["O", 0.1301, 0.4109, 0.7422], ["Ca", 0.7865, 0.3011, 0.9372], ["O", 0.5001, 0.0022, 0.56], ["Ca", 0.6873, 0.9136, 0.7395], ["O", 0.8224, 0.9325, 0.8728], ["O", 0.7495, 0.5922, 0.6644], ["Ca", 0.2783, 0.8967, 0.7595], ["O", 0.1952, 0.7603, 0.6749], ["O", 0.7172, 0.8662, 0.9683], ["Ca", 0.3657, 0.2459, 0.699], ["Ca", 0.5555, 0.3856, 0.6471], ["Ca", 0.322, 0.7522, 0.8629], ["O", 0.6607, 0.316, 0.5605], ["Sr", 0.1408, 0.6149, 0.7167], ["O", 0.7752, 0.7893, 0.7204], ["Sr", 0.9782, 0.2196, 0.7099], ["O", 0.8984, 0.7433, 0.8017], ["O", 0.9956, 0.0163, 0.559], ["O", 0.1247, 0.1233, 0.6809], ["O", 0.9698, 0.4552, 0.9686], ["O", 0.3168, 0.176, 0.9693], ["Ca", 0.7084, 0.3255, 0.7042], ["O", 0.4673, 0.7907, 0.8964], ["Sr", 0.454, 0.26, 0.8817], ["Sr", 0.0641, 0.9494, 0.8804], ["Sr", 0.5438, 0.8541, 0.5918], ["O", 0.5091, 0.9944, 0.967], ["Sr", 0.362, 0.6031, 0.7671], ["O", 0.4545, 0.6365, 0.8377], ["Sr", 0.4595, 0.9665, 0.7021], ["O", 0.7699, 0.3905, 0.7841], ["O", 0.5051, 0.4817, 0.5595], ["O", 0.5198, 0.1924, 0.6746], ["Sr", 0.7087, 0.1376, 0.6524], ["O", 0.7454, 0.0796, 0.6093], ["O", 0.7598, 0.0788, 0.807], ["O", 0.9951, 0.4942, 0.5616], ["O", 0.3552, 0.89, 0.6181], ["O", 0.109, 0.268, 0.969], ["Sr", 0.8997, 0.2534, 0.7719], ["Sr", 0.6463, 0.0407, 0.8809], ["Sr", 0.6468, 0.5881, 0.8125], ["O", 0.2754, 0.7559, 0.7937], ["Sr", 0.53, 0.2664, 0.7625], ["O", 0.3049, 0.6492, 0.966], ["Sr", 0.6865, 0.5343, 0.9385], ["O", 0.1761, 0.8643, 0.9676], ["O", 0.3372, 0.667, 0.5623], ["Sr", 0.6921, 0.5063, 0.589], ["Sr", 0.7583, 0.6305, 0.753], ["O", 0.3921, 0.7832, 0.7343], ["O", 0.6234, 0.4291, 0.8487], ["Sr", 0.0092, 0.6157, 0.7895], ["O", 0.5819, 0.42, 0.7232], ["Ca", 0.8408, 0.8485, 0.5853], ["Sr", 0.7796, 0.8163, 0.6462], ["Sr", 0.9393, 0.5412, 0.6523], ["Sr", 0.592, 0.6739, 0.8762], ["O", 0.0883, 0.2391, 0.8019], ["Sr", 0.2231, 0.9686, 0.6485], ["O", 0.4972, 0.4711, 0.907], ["Sr", 0.2409, 0.9508, 0.8254], ["O", 0.6813, 0.8471, 0.5582], ["O", 0.6516, 0.3286, 0.9671], ["O", 0.1621, 0.3199, 0.5621], ["O", 0.9541, 0.0643, 0.748], ["Sr", 0.8752, 0.5113, 0.8705], ["O", 0.0151, 0.902, 0.6182], ["Sr", 0.1637, 0.7003, 0.5885], ["Sr", 0.6606, 0.2352, 0.8245], ["Sr", 0.3071, 0.3583, 0.9384], ["O", 0.6244, 0.6851, 0.6106], ["O", 0.4986, 0.5135, 0.9675]]}, "definitions": "The barrier for holes is the channel's valence edge less the insulator's, and that for electrons is the insulator's conduction edge less the channel's. By our own rule, the glass's valence edge passes over one filled level for every 20 anions, which in oxides usually puts it 0.2 to 0.7 eV under the highest, and with nitrogen can put it further. Its conduction edge passes over up to as many empty levels that are spread over fewer than ten atoms.", "run_times": ["r²SCAN and HSE06 on the channel's crystal (8 atoms): 8 s on 16 vCPUs (Intel Xeon).", "melt, quench and vibrations of the glass with PET-MAD, 6 runs (100 atoms): 1,116 to 1,822 s each on 4 vCPUs (AMD EPYC).", "r²SCAN relaxation of the glass in the DFT code, 6 runs (100 atoms): 267 to 800 s each on 16 vCPUs (Intel Xeon).", "levels of the glass in the DFT code, once with HSE06 and twice with dielectric-dependent PBE0, 6 runs (100 atoms): 283 to 463 s each on 16 vCPUs (AMD EPYC, Intel Xeon).", "melt and quench of the insulator on the channel with PET-MAD, 10 runs (280 atoms): 740 to 1,769 s each on 16 vCPUs (AMD EPYC, Intel Xeon).", "r²SCAN relaxation of the stack in the DFT code, 10 runs (376 atoms): 290 to 1,517 s each on 16 vCPUs (AMD EPYC, Intel Xeon)."]}